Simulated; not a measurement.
{"series": "on amorphous Ta₂O₅ with 4.7 OH per nm²: first AlL₃ binds at O–H and loses L as HL; and in this step H₂O replaces the grafted group's L with OH, releasing HL", "what_changes": "the ligand L", "about": "These values are gathered from the members' own records, and the series may have further members that aren't given here. A pair of members is compared in the methods that have both. The methods disagree on it if two put it in opposite orders, each by more than any stated margin, and it's otherwise too close to tell if one is within that margin. Signs are counted likewise. A percentage is null where the mean size is within the margin. Agreement between methods doesn't show that they're right.", "quantities": [{"quantity": "the barrier from the lowest earlier minimum on the surface to the saddle, in eV", "methods_and_checks": ["Plane-wave PAW DFT on slabs in VASP 6.6.1, with no zero-point terms. A learned potential proposed the structures, r²SCAN+rVV10 converged them, and any other method is a single point on those. This sort of step missed our check against measurements. Against 4 measured apparent activation energies, of silanes with silica's OH and of water with Al–CH₃, with zero-point terms added, r²SCAN+rVV10 was off by 0.27 eV on average (31% of their mean size), and too low in 2. On the same structures the error was 0.26 eV (30%) in HSE06-D3(BJ), 0.28 eV (33%) in rev-vdW-DF2, 0.48 eV (56%) in RPBE. Of 5 differences over 0.3 eV between those cases, r²SCAN+rVV10 had the right sign in 3, and was off by 0.45 eV (55%) on average. One reference was measured in supercritical CO₂, and one is our slope through two measured rates. No barrier of a metal precursor, or on a nitride, was checked. As a rough test of energies, one molecule's ligand exchanges in r²SCAN+rVV10 released this share of a whole cycle's measured heat, which includes the film's condensation: 72% for Al₂O₃. These checks, and any counts of repeated searches, are from calculations in our DFT code, another code. On our DFT code's structures for 81 cases, VASP's barriers and energies differed from that code's by a mean 0.016 eV in r²SCAN+rVV10 (1.4% of their mean size), by 0.009 eV or less in HSE06-D3(BJ) and RPBE (under 1%), and by 0.031 eV in rev-vdW-DF2 (3%). In the 38 quickest of 64 cases that were repeated whole, r²SCAN+rVV10's values differed by a median 0.013 eV (1%). But three of those searches ended with another path or site, and had values up to fourfold, or 1.5 eV, apart. RPBE has no dispersion term, so can put a state that dispersion binds, as it does a large adsorbed molecule, far too high. The methods' agreement is therefore also counted without it."], "members": [{"member": "Cl", "note": "Its own record lists a doubt. It counts from the gas bound at another site. It lies at whichever site of one amorphous patch its own search chose, so a difference from another member can be that of their sites.", "r²SCAN+rVV10": 1.06, "HSE06-D3(BJ)": 1.06, "rev-vdW-DF2": 0.97, "RPBE": 1.01}, {"member": "Me", "note": "Its own record lists a doubt. It lies at whichever site of one amorphous patch its own search chose, so a difference from another member can be that of their sites.", "r²SCAN+rVV10": 1.04, "HSE06-D3(BJ)": 1.1, "rev-vdW-DF2": 0.99, "RPBE": 1.01}], "agreement": {"margin": 0.03, "all methods but RPBE": {"on_each_member's_sign": {"agree": 2, "disagree": 0}, "on_each_pair's_order": {"agree": 0, "disagree": 0, "too_close_to_tell": 1}}, "all methods": {"on_each_member's_sign": {"agree": 2, "disagree": 0}, "on_each_pair's_order": {"agree": 0, "disagree": 0, "too_close_to_tell": 1}}, "HSE06-D3(BJ) against r²SCAN+rVV10": {"on_each_member's_sign": {"agree": 2, "disagree": 0}, "on_each_pair's_order": {"agree": 0, "disagree": 0, "too_close_to_tell": 1}, "mean_difference": 0.03, "mean_absolute_difference_as_percent_of_the_mean_size": 2.9, "mean_absolute_difference_in_changes_between_members_as_percent_of_their_mean_size": null}, "rev-vdW-DF2 against r²SCAN+rVV10": {"on_each_member's_sign": {"agree": 2, "disagree": 0}, "on_each_pair's_order": {"agree": 0, "disagree": 0, "too_close_to_tell": 1}, "mean_difference": -0.07, "mean_absolute_difference_as_percent_of_the_mean_size": 6.7, "mean_absolute_difference_in_changes_between_members_as_percent_of_their_mean_size": null}, "RPBE against r²SCAN+rVV10": {"on_each_member's_sign": {"agree": 2, "disagree": 0}, "on_each_pair's_order": {"agree": 0, "disagree": 0, "too_close_to_tell": 1}, "mean_difference": -0.04, "mean_absolute_difference_as_percent_of_the_mean_size": 3.8, "mean_absolute_difference_in_changes_between_members_as_percent_of_their_mean_size": null}}}, {"quantity": "the largest rise on the whole way from the reactants to the products, any desorption included, in eV", "methods_and_checks": ["Plane-wave PAW DFT on slabs in VASP 6.6.1, with no zero-point terms. A learned potential proposed the structures, r²SCAN+rVV10 converged them, and any other method is a single point on those. This sort of step missed our check against measurements. Against 4 measured apparent activation energies, of silanes with silica's OH and of water with Al–CH₃, with zero-point terms added, r²SCAN+rVV10 was off by 0.27 eV on average (31% of their mean size), and too low in 2. On the same structures the error was 0.26 eV (30%) in HSE06-D3(BJ), 0.28 eV (33%) in rev-vdW-DF2, 0.48 eV (56%) in RPBE. Of 5 differences over 0.3 eV between those cases, r²SCAN+rVV10 had the right sign in 3, and was off by 0.45 eV (55%) on average. One reference was measured in supercritical CO₂, and one is our slope through two measured rates. No barrier of a metal precursor, or on a nitride, was checked. As a rough test of energies, one molecule's ligand exchanges in r²SCAN+rVV10 released this share of a whole cycle's measured heat, which includes the film's condensation: 72% for Al₂O₃. These checks, and any counts of repeated searches, are from calculations in our DFT code, another code. On our DFT code's structures for 81 cases, VASP's barriers and energies differed from that code's by a mean 0.016 eV in r²SCAN+rVV10 (1.4% of their mean size), by 0.009 eV or less in HSE06-D3(BJ) and RPBE (under 1%), and by 0.031 eV in rev-vdW-DF2 (3%). In the 38 quickest of 64 cases that were repeated whole, r²SCAN+rVV10's values differed by a median 0.013 eV (1%). But three of those searches ended with another path or site, and had values up to fourfold, or 1.5 eV, apart. RPBE has no dispersion term, so can put a state that dispersion binds, as it does a large adsorbed molecule, far too high. The methods' agreement is therefore also counted without it."], "members": [{"member": "Cl", "note": "Its own record lists a doubt. It counts from the gas bound at another site. It lies at whichever site of one amorphous patch its own search chose, so a difference from another member can be that of their sites.", "r²SCAN+rVV10": 1.42, "HSE06-D3(BJ)": 1.44, "rev-vdW-DF2": 1.27, "RPBE": 1.01}, {"member": "Me", "note": "Its own record lists a doubt. It lies at whichever site of one amorphous patch its own search chose, so a difference from another member can be that of their sites.", "r²SCAN+rVV10": 1.04, "HSE06-D3(BJ)": 1.1, "rev-vdW-DF2": 0.99, "RPBE": 1.01}], "agreement": {"margin": 0.03, "all methods but RPBE": {"on_each_member's_sign": {"agree": 2, "disagree": 0}, "on_each_pair's_order": {"agree": 1, "disagree": 0}}, "all methods": {"on_each_member's_sign": {"agree": 2, "disagree": 0}, "on_each_pair's_order": {"agree": 0, "disagree": 0, "too_close_to_tell": 1}}, "HSE06-D3(BJ) against r²SCAN+rVV10": {"on_each_member's_sign": {"agree": 2, "disagree": 0}, "on_each_pair's_order": {"agree": 1, "disagree": 0}, "mean_difference": 0.04, "mean_absolute_difference_as_percent_of_the_mean_size": 3.3, "mean_absolute_difference_in_changes_between_members_as_percent_of_their_mean_size": 10.5}, "rev-vdW-DF2 against r²SCAN+rVV10": {"on_each_member's_sign": {"agree": 2, "disagree": 0}, "on_each_pair's_order": {"agree": 1, "disagree": 0}, "mean_difference": -0.1, "mean_absolute_difference_as_percent_of_the_mean_size": 8.1, "mean_absolute_difference_in_changes_between_members_as_percent_of_their_mean_size": 26.3}, "RPBE against r²SCAN+rVV10": {"on_each_member's_sign": {"agree": 2, "disagree": 0}, "on_each_pair's_order": {"agree": 0, "disagree": 0, "too_close_to_tell": 1}, "mean_difference": -0.22, "mean_absolute_difference_as_percent_of_the_mean_size": 17.9, "mean_absolute_difference_in_changes_between_members_as_percent_of_their_mean_size": 100.0}}}, {"quantity": "the saddle's energy from the gas, in eV", "methods_and_checks": ["Plane-wave PAW DFT on slabs in VASP 6.6.1, with no zero-point terms. A learned potential proposed the structures, r²SCAN+rVV10 converged them, and any other method is a single point on those. This sort of step missed our check against measurements. Against 4 measured apparent activation energies, of silanes with silica's OH and of water with Al–CH₃, with zero-point terms added, r²SCAN+rVV10 was off by 0.27 eV on average (31% of their mean size), and too low in 2. On the same structures the error was 0.26 eV (30%) in HSE06-D3(BJ), 0.28 eV (33%) in rev-vdW-DF2, 0.48 eV (56%) in RPBE. Of 5 differences over 0.3 eV between those cases, r²SCAN+rVV10 had the right sign in 3, and was off by 0.45 eV (55%) on average. One reference was measured in supercritical CO₂, and one is our slope through two measured rates. No barrier of a metal precursor, or on a nitride, was checked. As a rough test of energies, one molecule's ligand exchanges in r²SCAN+rVV10 released this share of a whole cycle's measured heat, which includes the film's condensation: 72% for Al₂O₃. These checks, and any counts of repeated searches, are from calculations in our DFT code, another code. On our DFT code's structures for 81 cases, VASP's barriers and energies differed from that code's by a mean 0.016 eV in r²SCAN+rVV10 (1.4% of their mean size), by 0.009 eV or less in HSE06-D3(BJ) and RPBE (under 1%), and by 0.031 eV in rev-vdW-DF2 (3%). In the 38 quickest of 64 cases that were repeated whole, r²SCAN+rVV10's values differed by a median 0.013 eV (1%). But three of those searches ended with another path or site, and had values up to fourfold, or 1.5 eV, apart. RPBE has no dispersion term, so can put a state that dispersion binds, as it does a large adsorbed molecule, far too high. The methods' agreement is therefore also counted without it."], "members": [{"member": "Cl", "note": "Its own record lists a doubt. It lies at whichever site of one amorphous patch its own search chose, so a difference from another member can be that of their sites.", "r²SCAN+rVV10": -0.05, "HSE06-D3(BJ)": 0.05, "rev-vdW-DF2": 0.01, "RPBE": 0.46}, {"member": "Me", "note": "Its own record lists a doubt. It lies at whichever site of one amorphous patch its own search chose, so a difference from another member can be that of their sites.", "r²SCAN+rVV10": 0.01, "HSE06-D3(BJ)": 0.24, "rev-vdW-DF2": 0.14, "RPBE": 0.72}], "agreement": {"margin": 0.03, "all methods but RPBE": {"on_each_member's_sign": {"agree": 0, "disagree": 1, "too_close_to_tell": 1}, "on_each_pair's_order": {"agree": 1, "disagree": 0}}, "all methods": {"on_each_member's_sign": {"agree": 0, "disagree": 1, "too_close_to_tell": 1}, "on_each_pair's_order": {"agree": 1, "disagree": 0}}, "HSE06-D3(BJ) against r²SCAN+rVV10": {"on_each_member's_sign": {"agree": 0, "disagree": 1, "too_close_to_tell": 1}, "on_each_pair's_order": {"agree": 1, "disagree": 0}, "mean_difference": 0.165, "mean_absolute_difference_as_percent_of_the_mean_size": 550.0, "mean_absolute_difference_in_changes_between_members_as_percent_of_their_mean_size": 216.7}, "rev-vdW-DF2 against r²SCAN+rVV10": {"on_each_member's_sign": {"agree": 0, "disagree": 0, "too_close_to_tell": 2}, "on_each_pair's_order": {"agree": 1, "disagree": 0}, "mean_difference": 0.095, "mean_absolute_difference_as_percent_of_the_mean_size": 316.7, "mean_absolute_difference_in_changes_between_members_as_percent_of_their_mean_size": 116.7}, "RPBE against r²SCAN+rVV10": {"on_each_member's_sign": {"agree": 0, "disagree": 1, "too_close_to_tell": 1}, "on_each_pair's_order": {"agree": 1, "disagree": 0}, "mean_difference": 0.61, "mean_absolute_difference_as_percent_of_the_mean_size": 2033.3, "mean_absolute_difference_in_changes_between_members_as_percent_of_their_mean_size": 333.3}}}, {"quantity": "the adsorption energy, in eV", "methods_and_checks": ["Plane-wave PAW DFT on slabs in VASP 6.6.1, with no zero-point terms. A learned potential proposed the structures, r²SCAN+rVV10 converged them, and any other method is a single point on those. This sort of step missed our check against measurements. Against 4 measured apparent activation energies, of silanes with silica's OH and of water with Al–CH₃, with zero-point terms added, r²SCAN+rVV10 was off by 0.27 eV on average (31% of their mean size), and too low in 2. On the same structures the error was 0.26 eV (30%) in HSE06-D3(BJ), 0.28 eV (33%) in rev-vdW-DF2, 0.48 eV (56%) in RPBE. Of 5 differences over 0.3 eV between those cases, r²SCAN+rVV10 had the right sign in 3, and was off by 0.45 eV (55%) on average. One reference was measured in supercritical CO₂, and one is our slope through two measured rates. No barrier of a metal precursor, or on a nitride, was checked. As a rough test of energies, one molecule's ligand exchanges in r²SCAN+rVV10 released this share of a whole cycle's measured heat, which includes the film's condensation: 72% for Al₂O₃. These checks, and any counts of repeated searches, are from calculations in our DFT code, another code. On our DFT code's structures for 81 cases, VASP's barriers and energies differed from that code's by a mean 0.016 eV in r²SCAN+rVV10 (1.4% of their mean size), by 0.009 eV or less in HSE06-D3(BJ) and RPBE (under 1%), and by 0.031 eV in rev-vdW-DF2 (3%). In the 38 quickest of 64 cases that were repeated whole, r²SCAN+rVV10's values differed by a median 0.013 eV (1%). But three of those searches ended with another path or site, and had values up to fourfold, or 1.5 eV, apart. RPBE has no dispersion term, so can put a state that dispersion binds, as it does a large adsorbed molecule, far too high. The methods' agreement is therefore also counted without it."], "members": [{"member": "Cl", "note": "Its own record lists a doubt. It lies at whichever site of one amorphous patch its own search chose, so a difference from another member can be that of their sites.", "r²SCAN+rVV10": -1.1, "HSE06-D3(BJ)": -1.02, "rev-vdW-DF2": -0.96, "RPBE": -0.54}, {"member": "Me", "note": "Its own record lists a doubt. It lies at whichever site of one amorphous patch its own search chose, so a difference from another member can be that of their sites.", "r²SCAN+rVV10": -1.03, "HSE06-D3(BJ)": -0.86, "rev-vdW-DF2": -0.85, "RPBE": -0.28}], "agreement": {"margin": 0.03, "all methods but RPBE": {"on_each_member's_sign": {"agree": 2, "disagree": 0}, "on_each_pair's_order": {"agree": 1, "disagree": 0}}, "all methods": {"on_each_member's_sign": {"agree": 2, "disagree": 0}, "on_each_pair's_order": {"agree": 1, "disagree": 0}}, "HSE06-D3(BJ) against r²SCAN+rVV10": {"on_each_member's_sign": {"agree": 2, "disagree": 0}, "on_each_pair's_order": {"agree": 1, "disagree": 0}, "mean_difference": 0.125, "mean_absolute_difference_as_percent_of_the_mean_size": 11.7, "mean_absolute_difference_in_changes_between_members_as_percent_of_their_mean_size": 128.6}, "rev-vdW-DF2 against r²SCAN+rVV10": {"on_each_member's_sign": {"agree": 2, "disagree": 0}, "on_each_pair's_order": {"agree": 1, "disagree": 0}, "mean_difference": 0.16, "mean_absolute_difference_as_percent_of_the_mean_size": 15.0, "mean_absolute_difference_in_changes_between_members_as_percent_of_their_mean_size": 57.1}, "RPBE against r²SCAN+rVV10": {"on_each_member's_sign": {"agree": 2, "disagree": 0}, "on_each_pair's_order": {"agree": 1, "disagree": 0}, "mean_difference": 0.655, "mean_absolute_difference_as_percent_of_the_mean_size": 61.5, "mean_absolute_difference_in_changes_between_members_as_percent_of_their_mean_size": 271.4}}}, {"quantity": "the reaction energy, in eV", "methods_and_checks": ["Plane-wave PAW DFT on slabs in VASP 6.6.1, with no zero-point terms. A learned potential proposed the structures, r²SCAN+rVV10 converged them, and any other method is a single point on those. This sort of step missed our check against measurements. Against 4 measured apparent activation energies, of silanes with silica's OH and of water with Al–CH₃, with zero-point terms added, r²SCAN+rVV10 was off by 0.27 eV on average (31% of their mean size), and too low in 2. On the same structures the error was 0.26 eV (30%) in HSE06-D3(BJ), 0.28 eV (33%) in rev-vdW-DF2, 0.48 eV (56%) in RPBE. Of 5 differences over 0.3 eV between those cases, r²SCAN+rVV10 had the right sign in 3, and was off by 0.45 eV (55%) on average. One reference was measured in supercritical CO₂, and one is our slope through two measured rates. No barrier of a metal precursor, or on a nitride, was checked. As a rough test of energies, one molecule's ligand exchanges in r²SCAN+rVV10 released this share of a whole cycle's measured heat, which includes the film's condensation: 72% for Al₂O₃. These checks, and any counts of repeated searches, are from calculations in our DFT code, another code. On our DFT code's structures for 81 cases, VASP's barriers and energies differed from that code's by a mean 0.016 eV in r²SCAN+rVV10 (1.4% of their mean size), by 0.009 eV or less in HSE06-D3(BJ) and RPBE (under 1%), and by 0.031 eV in rev-vdW-DF2 (3%). In the 38 quickest of 64 cases that were repeated whole, r²SCAN+rVV10's values differed by a median 0.013 eV (1%). But three of those searches ended with another path or site, and had values up to fourfold, or 1.5 eV, apart. RPBE has no dispersion term, so can put a state that dispersion binds, as it does a large adsorbed molecule, far too high. The methods' agreement is therefore also counted without it."], "members": [{"member": "Cl", "note": "Its own record lists a doubt. It lies at whichever site of one amorphous patch its own search chose, so a difference from another member can be that of their sites.", "r²SCAN+rVV10": 0.32, "HSE06-D3(BJ)": 0.42, "rev-vdW-DF2": 0.31, "RPBE": 0.33}, {"member": "Me", "note": "Its own record lists a doubt. It lies at whichever site of one amorphous patch its own search chose, so a difference from another member can be that of their sites.", "r²SCAN+rVV10": -1.52, "HSE06-D3(BJ)": -1.39, "rev-vdW-DF2": -1.44, "RPBE": -1.46}], "agreement": {"margin": 0.03, "all methods but RPBE": {"on_each_member's_sign": {"agree": 2, "disagree": 0}, "on_each_pair's_order": {"agree": 1, "disagree": 0}}, "all methods": {"on_each_member's_sign": {"agree": 2, "disagree": 0}, "on_each_pair's_order": {"agree": 1, "disagree": 0}}, "HSE06-D3(BJ) against r²SCAN+rVV10": {"on_each_member's_sign": {"agree": 2, "disagree": 0}, "on_each_pair's_order": {"agree": 1, "disagree": 0}, "mean_difference": 0.115, "mean_absolute_difference_as_percent_of_the_mean_size": 12.5, "mean_absolute_difference_in_changes_between_members_as_percent_of_their_mean_size": 1.6}, "rev-vdW-DF2 against r²SCAN+rVV10": {"on_each_member's_sign": {"agree": 2, "disagree": 0}, "on_each_pair's_order": {"agree": 1, "disagree": 0}, "mean_difference": 0.035, "mean_absolute_difference_as_percent_of_the_mean_size": 4.9, "mean_absolute_difference_in_changes_between_members_as_percent_of_their_mean_size": 4.9}, "RPBE against r²SCAN+rVV10": {"on_each_member's_sign": {"agree": 2, "disagree": 0}, "on_each_pair's_order": {"agree": 1, "disagree": 0}, "mean_difference": 0.035, "mean_absolute_difference_as_percent_of_the_mean_size": 3.8, "mean_absolute_difference_in_changes_between_members_as_percent_of_their_mean_size": 2.7}}}]}